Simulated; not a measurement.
{"formula": "C4H14Br4N2Pd", "space_group": "P2_1/c", "property": "refractive index and optical absorption", "method": {"name": "r²SCAN+rVV10 by independent particles, moved to HSE06's gap, without excitons, local fields, phonons or spin–orbit coupling", "program": "dft", "known_error": "In our tests on 54 crystals with direct gaps over 1.2 eV, it missed the refractive index measured below the gap by 3% on average, while Abbe numbers were about a quarter too high, and absorption near the edge was often only half the measured."}, "notes": ["Local fields would lower the index and the absorption most for light polarised perpendicular to its layers. In our tests on four layered semiconductors, that index less the one within the layers was 0.2 to 0.6 too high, so a large birefringence may be half the real one, and a small one many times too small or of the wrong sign.", "The onsets share the error of HSE06's gap. In our tests on nine compounds of Pd, Pt or Ir without moments, none an oxide, fluoride or chloride, HSE06 missed the measured gap by 0.3 eV on average, either way.", "Coordinates of k are in the reciprocal axes of the conventional cell.", "The remaining notes are on the crystal's structure and ground state.", "In our tests on compounds of Rh, Ir, Pd, Pt or Au with oxygen or a halogen, the gap in r²SCAN+rVV10 was typically 30 to 50% narrower than HSE06's, which may itself be too wide."], "values": {"refractive_index_at_long_wavelengths": 2.1, "electronic_permittivity": 4.39, "refractive_index_at_589_nm": 2.68, "refractive_index_at_589_nm_by_polarisation": {"nearly perpendicular to the bc plane": 2.0, "along b": 2.93, "at 3° from c": 2.98}, "birefringence_at_long_wavelengths": 0.259, "birefringence_at_589_nm": 0.978, "abbe_number": null, "onset_of_direct_absorption_at_1_per_μm_eV": 2.34, "onset_above_band_gap_eV": 0.04, "onset_of_direct_absorption_at_10_per_μm_eV": 2.34, "direct_absorption_at_589_nm_per_μm": 0, "efficiency_of_an_ideal_solar_cell_0.5_μm_thick_by_direct_absorption_percent": 15.2}, "structure": {"cell": {"a": 9.259, "b": 7.794, "c": 7.978, "beta": 103.17}, "sites": [["N", "4e", 0.2256, 0.0376, 0.5608], ["H", "4e", 0.1557, 0.0473, 0.6439], ["H", "4e", 0.1685, 0.5236, 0.9507], ["H", "4e", 0.2474, 0.1626, 0.5305], ["H", "4e", 0.3243, 0.6832, 0.1799], ["H", "4e", 0.4038, 0.6442, 0.9018], ["H", "4e", 0.4162, 0.4902, 0.2583], ["H", "4e", 0.4499, 0.1745, 0.417], ["Pd", "2a", 0, 0, 0], ["C", "4e", 0.3625, 0.56, 0.1424], ["C", "4e", 0.4647, 0.5833, 0.0208], ["Br", "4e", 0.0311, 0.7155, 0.7338], ["Br", "4e", 0.2728, 0.0373, 0.0553]], "relaxed_in": "r²SCAN+rVV10", "starting_structure": "a measured one from the Crystallography Open Database"}, "ground_state": {"method": "r²SCAN+rVV10", "program": "dft", "energy_above_hull_meV_per_atom": 40, "magnetic_order": "none"}, "notes_on_the_results": {"notes": ["Every transition is moved up by 1.02 eV, which makes the least direct gap 2.34 eV, as in HSE06. The band gap in HSE06 is 2.31 eV, and without phonons nothing is absorbed between the two.", "The transition across r²SCAN+rVV10's least direct gap, at a point near k = (0.01, 0.11, 0.34), is allowed: its Kane energy 2|p|²/m is 1.24 eV, as a mean over polarisations.", "Some polarisation reaches 1 per μm at 2.34 eV, and at 2.94 eV all of them do, a spread of 0.60 eV. The first polarisation lies along b and the last nearly perpendicular to the bc plane, 90° apart.", "Up to 9 eV, the mean ε₂, smoothed by 0.1 eV, has peaks of 9.8 at 2.5 eV, 1.6 at 4.1 eV and 2.2 at 5.0 eV.", "The mean index doesn't rise from 656 nm to 486, where it is 2.43 and 1.92, so it has no Abbe number.", "Sunlight (AM1.5G) offers 8.8 mA/cm² above the band gap of 2.31 eV, of which a film 500 nm thick on a mirror, with no reflection at its front, absorbs 8.2. With only the radiative loss of a perfect absorber with that gap, a film's efficiency would be 15.2%."]}, "run_times": {"this_property": ["HSE06 single point with band energies (50 atoms, 30 k-points, bands at 8 k-points): 1.8 min on 32 vCPUs (Intel Xeon).", "r²SCAN+rVV10 single point with independent-particle optics (50 atoms, 30 k-points, 226 bands, k·p interpolation between the k-points): 65 s on 16 vCPUs (Intel Xeon).", "r²SCAN+rVV10 single point with independent-particle optics (50 atoms, 30 k-points, 1 k-point for the optics, 71 empty bands): 28 s on 16 vCPUs (AMD EPYC).", "Together these used 83 vCPU-minutes."]}}